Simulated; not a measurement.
{"formula": "BaVSi2O7", "space_group": "I4/m", "property": "electric field gradients and quadrupole couplings", "method": {"name": "r²SCAN+U (U = 1 eV on V)", "program": "dft", "known_error": "In our tests on 74 crystals, none a known magnet or with a U, 83 quadrupole couplings lay typically 10% from the measured ones, but small ones can be far off, and in four salts with nearly degenerate d orbitals Fe's Mössbauer splittings were mostly 1.6 to 3 times too large."}, "notes": ["The gradients are for atoms at rest. Vzz is the tensor's principal value of largest size. A coupling is the size of eQVzz/h, for the isotope's tabulated quadrupole moment Q (Stone, IAEA, INDC(NDS)-0833, 2021). A site's number counts its element's sites in the structure's order.", "The gradients are those of the magnetic state, whose order, uneven filling of the orbitals or slight distortion can give a site a gradient or an asymmetry that the structure's symmetry forbids. Where it makes a site's atoms differ, the largest is given. An NQR line leaves out the hyperfine field of that order, which would split it.", "The remaining notes are on the crystal's structure and ground state.", "A real form can lie above another if it is made at high pressure or temperature. DFT can also misrank two forms, as r²SCAN puts rutile above anatase, and hcp Co above bcc.", "r²SCAN+U can choose the wrong magnetic order, or give one to a crystal that really has none.", "A U can give moments to a compound with one d electron that really has none, as it does the metal SrVO₃, and VO₂, whose ions really pair."], "caution": "The crystal's structure or ground state is in some doubt; see the notes after the results.", "structure": {"cell": {"a": 7.063, "c": 11.456}, "sites": [["Ba", "4d", 0, 0.5, 0.25], ["V", "4e", 0, 0, 0.1602], ["Si", "8h", 0.2586, 0.2917, 0], ["O", "4e", 0, 0, 0.3002], ["O", "8h", 0.2288, 0.5202, 0], ["O", "16i", 0.1624, 0.2139, 0.1183]], "relaxed_in": "r²SCAN+U (U = 1 eV on V)", "starting_structure": "a calculated one from the Materials Project"}, "values": {"sites": {"Ba": {"Vzz_1e21_V_per_m2": 1.15, "asymmetry": 0.0, "isotope": "137Ba", "quadrupole_coupling_size_MHz": 6.59, "highest_NQR_line_MHz": 3.29}, "V": {"Vzz_1e21_V_per_m2": 10.9, "asymmetry": 0.0, "Vzz_axis": "along c (towards a neighbouring O)", "isotope": "51V", "quadrupole_coupling_size_MHz": 13.7, "highest_NQR_line_MHz": 2.94}, "Si": {"Vzz_1e21_V_per_m2": -1.75, "asymmetry": 0.64}, "O1": {"Vzz_1e21_V_per_m2": -0.7, "asymmetry": 0.0, "isotope": "17O", "quadrupole_coupling_size_MHz": 0.433, "highest_NQR_line_MHz": 0.13}, "O2": {"Vzz_1e21_V_per_m2": 8.92, "asymmetry": 0.19, "isotope": "17O", "quadrupole_coupling_size_MHz": 5.52, "highest_NQR_line_MHz": 1.64}, "O3": {"Vzz_1e21_V_per_m2": 5.89, "asymmetry": 0.76, "isotope": "17O", "quadrupole_coupling_size_MHz": 3.65, "highest_NQR_line_MHz": 1.0}}}, "ground_state": {"method": "r²SCAN+U", "program": "dft", "energy_above_hull_meV_per_atom": 10, "magnetic_order": "antiferromagnetic"}, "notes_on_the_results": {"notes": ["By Löwdin's projections, V's d orbitals hold 3.27 electrons, and dxy + dx²−y² − (dxz + dyz)/2 − dz² is +0.34, with z along the axis of Vzz. These counts move charge from anions to cations, so they compare only between sites with like neighbours, and to about 0.03 electron. A positive imbalance makes Vzz more positive, but uneven p orbitals, which aren't counted, often outweigh it.", "The remaining notes are on the crystal's structure and ground state.", "The crystal lies 10 meV per atom above another structure of this formula, one from the Materials Project in space group Cmcm.", "The electrons with a U may settle in several states, and this is the lowest that a search found in this cell."]}, "run_times": {"this_property": ["r²SCAN+U single point with electric field gradients (22 atoms, 128 k-points, spin-polarised): 15 s on 16 vCPUs (AMD EPYC).", "r²SCAN+U single point (22 atoms, 128 k-points, spin-polarised): 17 s on 16 vCPUs (AMD EPYC).", "Together these used 8.5 vCPU-minutes."]}}